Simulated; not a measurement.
{"reaction": "GeEt2 → GeEt + Et", "what": "Loss of Et from diethylgermanium as a radical, in the gas", "ligands": {"Et": "ethyl"}, "about": "Each species is calculated as one uncharged molecule in vacuum, in its lowest form found, whatever its form in a real solid, liquid or vapour. Molecules are chosen to fill series, and some have never been made.", "series": ["Loss of Et from MEt2 as a radical, in the gas", "Loss of X from GeX2 as a radical, in the gas", "Loss of Et from GeEtₙ as a radical, in the gas"], "method": {"program": "The DFT code, in Gaussian basis sets, with all electrons and scalar relativity (X2C).", "structures": "Shapes, conformers and spins were searched with the learned potential OrbMol-v2. The lowest few of each spin were then relaxed in PBE0-D3(BJ), which also gave the harmonic vibrations. That used x2c-TZVPPall on C and H, and the energies' basis on other atoms.", "energies": "Single points on those structures, each with a search for lower electronic states, in x2c-TZVPPall (quadruple zeta from K on) with added diffuse functions, and with no counterpoise correction. Open shells are unrestricted, and so is a singlet where that lowers it. Each species has the spin that is lowest in ωB97M-V, which is the main method. ωB97M(2) is a double hybrid.", "CCSD(T)": "On restricted Hartree–Fock orbitals, in x2c-TZVPPall, plus MP2's change on going to x2c-QZVPPall with added diffuse functions. Hf to Hg instead have cc-pwCVTZ-PP and cc-pwCVQZ-PP, with core potentials. The valence is correlated, with any shells just under it, and the rest is frozen. It isn't extrapolated to a complete basis.", "thermal_terms": "An ideal gas at 1 bar, of rigid rotors with PBE0-D3(BJ)'s unscaled harmonic vibrations. The entropy of modes under about 100 cm⁻¹ is damped by Grimme's formula. Only one conformer counts, so entropies and free energies of floppy molecules are rough. All the methods share these terms, and the spin–orbit shift.", "charges_and_bond_orders": "Intrinsic charges and spin populations come from the DFT code's own form of intrinsic atomic orbitals, and bond orders are Wiberg–Mayer indices in similar orbitals.", "spin_orbit_coupling": "Only degenerate radicals' first-order lowering is counted, from their PBE0 orbitals, or for a free atom from the DFT code's built-in PBE atom."}, "check_against_measurements": "On 36 measured main-group bond enthalpies (nearly all to H, halogens or alkyls, and none of them to Ga or In), ωB97M-V is off by a mean of 10 kJ/mol (3.1%), and passes the marks that were set beforehand. Its changes between like molecules are 18% off, and 40 of the 40 clear ones have the right sign. The other methods' mean errors are PBE0-D3(BJ) 4.7% on 39, r²SCAN-D4 5.4% on 39, ωB97M(2) 3.3%, CCSD(T) 3.3% on 38. Cases that the two ωB97M functionals were probably fitted to don't count for those.", "check_of_the_search": "Of 139 random reactions that were searched again, with 2.5 times the effort and other random starts, 0 of 263 species and 2 of 32 saddles came out over 4 kJ/mol lower. The largest fall in a barrier was 41 kJ/mol (13%). The reaction enthalpies moved by a mean of 0.1 kJ/mol (0.04%). That leaves out 1 whose repeat hadn't ended.", "products_less_reactants": {"enthalpy_at_298_K_kJ_per_mol": {"ωB97M-V": 254.4, "PBE0-D3(BJ)": 247.4, "r²SCAN-D4": 234.2, "ωB97M(2)": 261.4, "CCSD(T)": 256.7}, "agreement": "The 5 values agree on its sign. They span 27 kJ/mol, or 11% of ωB97M-V's.", "its_parts_kJ_per_mol": {"ωB97M-V electronic energy": 266.8, "spin–orbit shift": 0.0, "PBE0-D3(BJ) zero-point energy": -15.8, "heating to 298 K": 3.4}, "PBE0-D3(BJ)_entropy_at_298_K_J_per_mol_K": 187, "ωB97M-V_Gibbs_energy_at_1_bar_kJ_per_mol": {"298 K": 199, "500 K": 159, "700 K": 120}, "D3(BJ)_dispersion's_part_of_PBE0's_value_kJ_per_mol": 8.9}, "the_broken_bond_in_PBE0-D3(BJ)": {"ligand": "Et", "distances_Å": {"Ge–C": 1.995}, "bond_order": 0.96, "relaxed_force_constant_N_per_m": 206, "ligand's_intrinsic_charge_e": -0.25, "ligand's_Bader_charge_e": -0.42, "electronic_energy_to_part_the_unrelaxed_fragments_kJ_per_mol": 294, "their_relaxation_afterwards_kJ_per_mol": {"the rest": 0, "the ligand": -34}}, "ceilings_on_the_rate": {"method": "A rough ceiling, as no path was searched: the equilibrium constant, times the rate at which the two products would rejoin if every collision of hard spheres 5 Å across did so, and at most kT/h. A barrier to rejoining, a change of spin or the need to line up makes the real rate lower, perhaps by powers of ten. It's the forward rate alone, in the high-pressure limit, so a small molecule at a reactor's pressure can be far slower, and a surface far faster. The rates aren't checked against measurements, and an error of 10 kJ/mol changes one 8-fold at 300 °C. The methods share their entropies, whose error can be tenfold too, and isn't in the spread.", "200 °C": {"log10_of_the_rate_per_s": {"ωB97M-V": -8.3, "PBE0-D3(BJ)": -7.5, "r²SCAN-D4": -6.0, "ωB97M(2)": -9.0, "CCSD(T)": -8.5}, "spread_across_methods_in_powers_of_ten": 3.0, "in_ωB97M-V": {"set_by": "the products' parting", "ΔH_kJ_per_mol": 254, "log10_of_the_prefactor_of_exp(−ΔH/RT)_per_s": 19.8}}, "300 °C": {"log10_of_the_rate_per_s": {"ωB97M-V": -3.4, "PBE0-D3(BJ)": -2.7, "r²SCAN-D4": -1.5, "ωB97M(2)": -4.0, "CCSD(T)": -3.6}, "spread_across_methods_in_powers_of_ten": 2.5, "in_ωB97M-V": {"set_by": "the products' parting", "ΔH_kJ_per_mol": 253, "log10_of_the_prefactor_of_exp(−ΔH/RT)_per_s": 19.7}}, "400 °C": {"log10_of_the_rate_per_s": {"ωB97M-V": 0.1, "PBE0-D3(BJ)": 0.6, "r²SCAN-D4": 1.7, "ωB97M(2)": -0.5, "CCSD(T)": -0.1}, "spread_across_methods_in_powers_of_ten": 2.1, "in_ωB97M-V": {"set_by": "the products' parting", "ΔH_kJ_per_mol": 252, "log10_of_the_prefactor_of_exp(−ΔH/RT)_per_s": 19.6}}}, "species": [{"species": "GeEt2", "name": "diethylgermanium", "formula": "C4H10Ge", "spin": "singlet", "spins_tried": ["singlet", "triplet"], "starts_relaxed": {"by the learned potential": 38, "by DFT, until clearly higher": 5}, "in_PBE0-D3(BJ)": {"bonds_to_the_centre": [{"ligand": "Et", "count": 2, "distances_Å": {"Ge–C": 1.995}, "bond_order": 0.96, "relaxed_force_constant_N_per_m": 206, "ligand's_intrinsic_charge_e": -0.25}], "angles_degrees": {"C–Ge–C": [96]}, "centre's_charge_e": {"intrinsic": 0.5, "Bader": 0.83}, "dipole_moment_D": 1.01, "highest_filled_level_eV": -5.94, "orbital_gap_eV": 3.78, "zero_point_energy_kJ_per_mol": 336.1, "entropy_at_298_K_J_per_mol_K": 374, "strongest_harmonic_infrared_bands_[cm⁻¹,km/mol]": [[523, 28], [2999, 43], [3034, 98], [3098, 51], [3108, 67]], "atoms_Å": "Ge 0.000 0.000 0.000; C 1.936 -0.177 -2.264; C 0.455 -0.237 -1.927; H 2.119 -0.242 -3.340; H 2.388 0.754 -1.912; H 2.486 -0.995 -1.793; H -0.094 0.571 -2.431; H -0.006 -1.164 -2.288; C -2.783 -0.303 1.038; C -1.904 -0.568 -0.173; H -3.794 -0.700 0.912; H -2.878 0.767 1.236; H -2.366 -0.755 1.941; H -2.323 -0.126 -1.084; H -1.842 -1.646 -0.382"}}, {"species": "GeEt", "name": "ethylgermanium", "formula": "C2H5Ge", "spin": "doublet", "⟨S²⟩_in_ωB97M-V": 0.753, "spins_tried": ["doublet", "quartet"], "starts_relaxed": {"by the learned potential": 34, "by DFT, until clearly higher": 6}, "in_PBE0-D3(BJ)": {"bonds_to_the_centre": [{"ligand": "Et", "count": 1, "distances_Å": {"Ge–C": 1.99}, "bond_order": 0.99, "relaxed_force_constant_N_per_m": 207, "ligand's_intrinsic_charge_e": -0.23}], "centre's_charge_e": {"intrinsic": 0.23, "Bader": 0.42}, "centre's_intrinsic_spin_population": 0.99, "dipole_moment_D": 0.91, "highest_filled_level_eV": -4.78, "orbital_gap_eV": 2.13, "zero_point_energy_kJ_per_mol": 164.5, "entropy_at_298_K_J_per_mol_K": 305, "strongest_harmonic_infrared_bands_[cm⁻¹,km/mol]": [[508, 35], [3002, 14], [3031, 64], [3098, 22], [3116, 27]], "atoms_Å": "Ge 0.000 0.000 0.000; C -1.637 2.178 1.288; C -0.851 1.798 0.041; H -2.462 1.484 1.465; H -1.006 2.155 2.178; H -2.064 3.183 1.213; H -0.038 2.512 -0.153; H -1.479 1.847 -0.859"}}, {"species": "Et", "name": "ethyl radical", "formula": "C2H5", "smiles": "[CH2]C", "spin": "doublet", "⟨S²⟩_in_ωB97M-V": 0.753}], "run_times": ["search over shapes, conformers and spins, with the learned potential OrbMol-v2, 3 runs (7 to 15 atoms): 14 to 63 s each on 4 vCPUs (AMD EPYC, Intel Xeon).", "PBE0-D3(BJ) relaxations and vibrations, in the DFT code, 3 runs (7 to 15 atoms): 20 to 306 s each on 4 vCPUs (AMD EPYC).", "single points in four functionals, with PBE0's charges and bond orders, in the DFT code, 3 runs (7 to 15 atoms): 19 to 162 s each on 4 vCPUs (AMD EPYC).", "CCSD(T) in a triple-zeta basis, and MP2 in a quadruple-zeta one, in the DFT code (15 atoms): 70 s on 16 vCPUs (AMD EPYC).", "CCSD(T) in a triple-zeta basis, and MP2 in a quadruple-zeta one, in the DFT code (8 atoms): 90 s on 8 vCPUs (AMD EPYC).", "CCSD(T) in a triple-zeta basis, and MP2 in a quadruple-zeta one, in the DFT code (7 atoms): 9 s on 4 vCPUs (AMD EPYC).", "PBE0-D3(BJ) single points of the two unrelaxed fragments, in the DFT code (8 atoms): 12 s on 4 vCPUs (AMD EPYC)."]}